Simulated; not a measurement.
{"material": "amorphous As₂₄Ge₁₉Sb₁₁Se₄₆", "family": "infrared chalcogenide glasses", "design": {"base": "Se", "second": "Sb", "second_percent": 11, "third": "Ge", "third_percent": 19, "fourth": "As", "fourth_percent": 24}, "nominal_atomic_percent": {"As": 24.0, "Ge": 19.0, "Sb": 11.0, "Se": 46.0}, "method": "One cell of this glass, which learned potentials quenched from the melt and DFT then relaxed. One cell's values scatter about the glass's. The melts were cooled under a load, which was chosen to bring six trial glasses near their measured densities. So fast a quench leaves more disorder than a real glass has, and the composition may really crystallise or unmix. VASP then calculated the cells in r²SCAN+rVV10 at one k-point, without spin. A cell counts as relaxed if no force is over 0.15 eV/Å. A learned potential proposes how the ions follow a strain or a field, and directions in which it slides are pinned. That can leave one cell's modulus a fifth too high. The moduli are Voigt's averages, an upper bound. Neighbours are counted within 0.4 Å of the sum of their covalent radii but not across four-membered rings, and their means are over the atoms. The mean bond length averages each kind of bond's median. The formation energy is from the elements' crystals and molecules, whose runs had their own cutoff and k-meshes, with no correction. The electrons' responses are plain r²SCAN's. The spectrum is of independent electrons on a finer mesh, with the empty bands raised by HSE06's shift. Tauc's line is fitted where α is 100,000 to 400,000 per cm. The index is at 1550 nm, from that spectrum alone. The index leaves out the defects' absorption, below the Tauc gap or under 0.25 eV in r²SCAN. A nearly gapless cell's index can be a fifth from the others'.", "check_against_measurements": {"summary": "Against measurements on chalcogenide films and glasses, this method's mean error, and its root-mean-square error in a change, were: density 3% low and 4% (32 cases, and 1 with no value); Young's modulus 14% low and 20% (32 cases); index 7% high and 11% (18 cases); dielectric constant κ 4% high and 24% (8 cases, and 2 with no value); Tauc gap 22% low and 29% (27 cases). Over amorphous materials of all sorts, they were 1% high and 2% for 50 bond lengths, and 1% high and 13% for 53 coordination numbers. Between like materials the Tauc gap did no better than predicting no change. There were too few cases to judge dielectric constant κ. No formation energy or thermal conductivity was compared.", "properties": {"density": {"bar": "met", "least_change_taken_as_resolved": "10%"}, "Young's modulus": {"bar": "missed, with an error in a change of 20%, against a bar of 13% and 44% for predicting no change", "least_change_taken_as_resolved": "22%"}, "refractive index": {"bar": "missed, with an error in a change of 11%, against a bar of 3.5% and 22% for predicting no change", "least_change_taken_as_resolved": "13%"}, "mean bond length": {"bar": "missed, with an error in a change of 2.7% among films, against a bar of 2% and 22% for predicting no change", "least_change_taken_as_resolved": "4%"}, "mean coordination number": {"bar": "missed, with an error in a change of 13% (15% among films), against a bar of 10% and 69% for predicting no change", "least_change_taken_as_resolved": "17%"}}, "failed": {"Tauc gap, between like materials": "an error in a change of 29%, against a bar of 9% and 24% for predicting no change"}}, "atoms_in_the_cell": {"As": 23, "Ge": 19, "Sb": 11, "Se": 45}, "density_g_per_cm3": 4.835, "youngs_modulus_gpa": 24.689, "mean_coordination": 2.755, "mean_bond_length_angstrom": 2.492, "formation_energy_ev_per_atom": -0.105, "bulk_modulus_gpa": 19.693, "shear_modulus_gpa": 9.562, "failures": [], "structure_from_the_learned_potential": {"cubic_cell_side_angstrom": 13.936, "positions_angstrom": {"As": [[13.8, 1.857, 8.635], [3.75, 1.241, 4.664], [9.5, 9.153, 8.065], [5.426, 1.271, 2.831], [8.202, 7.889, 2.053], [10.368, 4.424, 1.035], [7.24, 6.613, 3.99], [6.219, 11.854, 1.056], [7.193, 1.097, 6.647], [12.628, 12.743, 4.214], [10.656, 0.028, 5.171], [11.722, 9.103, 9.301], [0.271, 6.755, 6.934], [1.467, 6.893, 9.164], [5.193, 6.128, 2.574], [6.976, 2.908, 11.341], [0.894, 13.799, 3.505], [9.142, 2.612, 6.696], [5.849, 8.306, 1.52], [13.073, 2.847, 1.777], [0.284, 2.217, 3.817], [2.547, 3.206, 3.525], [9.554, 1.07, 3.269]], "Ge": [[0.166, 7.717, 1.025], [9.482, 8.037, 11.769], [13.091, 0.778, 0.465], [13.048, 8.884, 7.202], [4.296, 2.346, 8.895], [9.491, 13.181, 1.651], [3.55, 5.598, 6.302], [5.066, 2.335, 6.507], [13.341, 12.404, 6.564], [12.163, 5.671, 7.753], [6.403, 9.99, 11.803], [5.825, 7.902, 13.037], [7.336, 0.561, 4.261], [1.955, 3.202, 8.648], [12.465, 13.313, 10.317], [4.738, 12.648, 5.661], [11.301, 13.052, 13.929], [8.304, 5.798, 0.762], [11.357, 3.025, 12.233]], "Sb": [[9.871, 6.306, 6.45], [6.215, 9.991, 9.049], [10.005, 1.456, 9.001], [4.7, 0.189, 10.526], [1.028, 4.0, 0.213], [12.758, 6.69, 4.044], [1.7, 11.931, 9.662], [9.434, 11.519, 5.333], [12.322, 10.297, 2.541], [4.317, 9.08, 6.129], [2.471, 9.236, 12.852]], "Se": [[13.386, 1.724, 12.174], [11.89, 6.735, 9.912], [7.593, 6.319, 12.43], [4.722, 12.087, 8.076], [0.206, 7.89, 12.623], [1.755, 4.066, 6.405], [5.217, 1.793, 12.532], [6.528, 4.417, 1.476], [2.251, 13.878, 11.321], [11.76, 7.563, 1.681], [8.455, 11.277, 8.671], [6.837, 8.525, 5.426], [1.325, 5.893, 1.98], [13.651, 11.341, 11.198], [4.998, 11.594, 12.908], [4.43, 13.169, 2.035], [11.514, 12.096, 7.982], [0.806, 10.469, 6.699], [3.754, 6.623, 8.45], [8.398, 4.612, 7.741], [1.014, 9.455, 2.337], [3.022, 9.778, 10.374], [10.343, 3.705, 10.228], [11.761, 5.202, 13.16], [12.156, 10.86, 0.006], [5.551, 4.544, 5.707], [7.677, 0.942, 10.108], [0.872, 0.342, 7.045], [11.614, 8.807, 5.233], [6.978, 12.102, 4.476], [10.412, 13.321, 11.774], [5.572, 4.142, 9.781], [3.715, 6.945, 12.567], [10.783, 5.016, 4.356], [0.99, 13.373, 1.166], [1.116, 4.777, 10.228], [3.072, 2.788, 1.218], [8.589, 10.167, 12.64], [7.571, 13.693, 0.355], [9.71, 2.361, 13.825], [3.667, 10.85, 4.407], [8.25, 7.778, 9.565], [3.061, 7.295, 4.716], [12.472, 3.313, 7.168], [9.499, 11.005, 2.691]]}}, "structure_relaxed_by_dft": {"cubic_cell_side_angstrom": 14.004, "positions_angstrom": {"As": [[0.125, 1.591, 8.586], [3.755, 1.26, 4.539], [9.649, 9.207, 8.146], [5.502, 1.252, 2.739], [8.199, 7.949, 2.024], [10.333, 4.477, 1.081], [7.173, 6.621, 3.921], [6.255, 11.873, 1.033], [7.222, 1.145, 6.649], [12.676, 12.819, 4.192], [10.732, 0.025, 5.25], [11.924, 9.165, 9.308], [0.309, 6.69, 6.942], [1.496, 6.871, 9.183], [5.116, 6.24, 2.496], [7.067, 2.844, 11.353], [0.852, 13.868, 3.422], [9.116, 2.737, 6.698], [5.864, 8.409, 1.492], [13.116, 2.841, 1.724], [0.248, 2.23, 3.764], [2.559, 3.228, 3.426], [9.628, 1.065, 3.329]], "Ge": [[0.195, 7.711, 1.055], [9.519, 8.117, 11.985], [13.129, 0.783, 0.398], [13.2, 8.857, 7.188], [4.388, 2.307, 8.851], [9.547, 13.222, 1.747], [3.583, 5.598, 6.333], [5.079, 2.334, 6.41], [13.551, 12.376, 6.489], [12.379, 5.55, 7.958], [6.387, 10.078, 11.834], [5.799, 8.005, 13.066], [7.385, 0.587, 4.261], [2.061, 3.16, 8.654], [12.43, 13.551, 10.532], [4.781, 12.716, 5.774], [11.315, 13.111, 0.056], [8.265, 5.849, 0.761], [11.285, 3.094, 12.26]], "Sb": [[10.067, 6.369, 6.804], [6.318, 10.039, 9.076], [10.078, 1.592, 8.974], [4.782, 0.177, 10.549], [1.016, 4.041, 0.192], [12.622, 6.689, 4.096], [1.552, 12.042, 9.738], [9.493, 11.6, 5.437], [12.459, 10.347, 2.573], [4.411, 9.083, 6.212], [2.328, 9.391, 12.902]], "Se": [[13.335, 1.772, 12.14], [12.18, 6.847, 10.029], [7.558, 6.392, 12.486], [4.847, 12.121, 8.161], [0.17, 7.86, 12.711], [1.833, 3.997, 6.4], [5.263, 1.8, 12.54], [6.488, 4.473, 1.503], [2.289, 0.05, 11.248], [11.829, 7.629, 1.733], [8.567, 11.34, 8.817], [6.898, 8.409, 5.561], [1.253, 5.846, 2.057], [13.708, 11.681, 11.526], [4.969, 11.68, 12.979], [4.499, 13.158, 2.116], [11.758, 12.123, 7.929], [0.903, 10.394, 6.529], [3.808, 6.569, 8.504], [8.339, 4.727, 7.791], [1.102, 9.478, 2.271], [2.85, 9.87, 10.398], [10.186, 3.805, 10.292], [11.707, 5.247, 13.248], [12.057, 10.855, 0.042], [5.579, 4.562, 5.659], [7.741, 0.892, 10.085], [1.089, 0.251, 6.81], [11.66, 8.863, 5.303], [7.04, 12.197, 4.548], [10.362, 13.481, 11.955], [5.687, 4.085, 9.761], [3.631, 7.112, 12.683], [10.448, 5.313, 4.44], [0.955, 13.418, 1.107], [1.118, 4.709, 10.209], [3.03, 2.728, 1.125], [8.563, 10.272, 12.725], [7.626, 13.731, 0.393], [9.731, 2.396, 13.917], [3.822, 10.866, 4.474], [8.439, 7.809, 9.678], [3.067, 7.345, 4.808], [12.523, 3.128, 7.473], [9.615, 11.05, 2.818]]}}, "run_times": ["melt and quench on a learned NEP in LAMMPS, and an anneal on PET-MAD-S 1.6, 6 runs (98 to 102 atoms): 1,556 to 1,648 s each on 4 vCPUs (AMD EPYC).", "r²SCAN+rVV10 relaxation in VASP, 6 runs (98 to 102 atoms): 429 to 1,632 s each on 16 vCPUs (AMD EPYC).", "r²SCAN response to a field in VASP, 4 runs (98 to 102 atoms): 2,471 to 4,043 s each on 16 vCPUs (AMD EPYC).", "r²SCAN+rVV10 force constants in VASP, 3 runs (98 to 102 atoms): 418 to 565 s each on 16 vCPUs (AMD EPYC, Intel Xeon).", "r²SCAN+rVV10 elastic constants in VASP, 6 runs (98 to 102 atoms): 713 to 1,601 s each on 16 vCPUs (AMD EPYC, Intel Xeon).", "HSE06 levels in VASP, 4 runs (98 to 102 atoms): 127 to 278 s each on 16 vCPUs (AMD EPYC, Intel Xeon).", "r²SCAN optical spectrum in VASP, 4 runs (98 to 102 atoms): 464 to 947 s each on 16 vCPUs (AMD EPYC, Intel Xeon).", "r²SCAN+rVV10 force constants in VASP, with no result: 281 s on 16 vCPUs (AMD EPYC)."]}